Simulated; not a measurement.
{"formula": "Ru3Rh2Pt", "space_group": "C2/m", "property": "electric field gradients and quadrupole couplings", "method": {"name": "r²SCAN", "program": "dft", "known_error": "These runs use's own PAW data, which differ from the ground state's."}, "notes": ["The gradients are for atoms at rest. Vzz is the tensor's principal value of largest size. A coupling is the size of eQVzz/h, for the isotope's tabulated quadrupole moment Q (Stone, IAEA, INDC(NDS)-0833, 2021). A site's number counts its element's sites in the structure's order.", "Spin–orbit coupling is left out, which can move the gradients at and beside Pt. In our tests it moved some heavy elements' by next to nothing, and Bi's in Bi₂Se₃ by over half.", "We haven't compared a gradient at Pt with measurement, so the known error doesn't cover it."], "caution": "Some of these results are doubtful; see the notes after them.", "values": {"sites": {"Ru1": {"Vzz_1e21_V_per_m2": -1.01, "asymmetry": 0.07, "isotope": "101Ru", "quadrupole_coupling_size_MHz": 11.2, "highest_NQR_line_MHz": 3.36}, "Ru2": {"Vzz_1e21_V_per_m2": -1.15, "asymmetry": 0.45, "isotope": "101Ru", "quadrupole_coupling_size_MHz": 12.8, "highest_NQR_line_MHz": 3.69}, "Ru3": {"Vzz_1e21_V_per_m2": -0.92, "asymmetry": 0.51, "isotope": "101Ru", "quadrupole_coupling_size_MHz": 10.2, "highest_NQR_line_MHz": 2.93}, "Rh1": {"Vzz_1e21_V_per_m2": 1.81, "asymmetry": 0.26}, "Rh2": {"Vzz_1e21_V_per_m2": 1.32, "asymmetry": 0.15}, "Pt": {"Vzz_1e21_V_per_m2": 2.68, "asymmetry": 0.37, "Vzz_axis": "at 88° to its shortest bond (to Rh)"}}}, "structure": {"cell": {"a": 11.417, "b": 3.803, "c": 8.553, "beta": 116.4}, "sites": [["Ru", "4i", 0.0419, 0, 0.3799], ["Ru", "4i", 0.2891, 0, 0.6185], ["Ru", "4i", 0.3778, 0, 0.38], ["Rh", "4i", 0.2052, 0, 0.8689], ["Rh", "4i", 0.459, 0, 0.1322], ["Pt", "4i", 0.1272, 0, 0.1289]], "relaxed_in": "r²SCAN", "starting_structure": "a calculated one from the Alexandria database"}, "ground_state": {"method": "r²SCAN", "program": "dft", "energy_above_hull_meV_per_atom": 26, "magnetic_order": "none"}, "notes_on_the_results": {"notes": ["At Pt, a coarser mesh of k-points changes the gradient by 9%.", "By Löwdin's projections in the DFT code, Pt's d orbitals hold 8.85 electrons, and dxy + dx²−y² − (dxz + dyz)/2 − dz² is +0.01, with z along the axis of Vzz. These counts move charge from anions to cations, so they compare only between sites with like neighbours, and to about 0.03 electron. A positive imbalance makes Vzz more positive, but uneven p orbitals, which aren't counted, often outweigh it.", "The gradient at Pt is what is left of large parts that cancel.", "At Ru1, Ru2, Ru3, Rh1 and Rh2, a coarser mesh of k-points may change the gradient by up to a quarter, or by 0.04 × 10²¹ V/m² where it is small."]}, "run_times": {"this_property": ["r²SCAN single point with electric field gradients (12 atoms, 1,152 k-points): 32 s on 16 vCPUs (Intel Xeon).", "r²SCAN single point with electric field gradients on a coarser k-mesh as a check (12 atoms, 525 k-points): 92 s on 4 vCPUs (Intel Xeon).", "r²SCAN single point (12 atoms, 525 k-points): 26 s on 16 vCPUs (AMD EPYC).", "Together these used 22 vCPU-minutes."]}}